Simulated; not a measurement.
{"formula": "In3AlAs4", "space_group": "P-43m", "property": "a dopant's or impurity's charge states, levels and formation energy", "of": {"defect": "Rh on Al's site"}, "series": ["Guests on Al's site in In3AlAs4 (P-43m)", "Rh on Al's site in different crystals"], "results": {"r²SCAN+rVV10": {"method": {"name": "r²SCAN+rVV10 supercell at one k-point, searched from several starting structures in PBEsol, corrected for its size, and set against HSE06's band edges, with the energies of the states that are stable or nearly so from a larger supercell of 96 atoms at four k-points", "program": "VASP 6.6.1 for the supercells and the alignment of the band edges, and our DFT code for the host's permittivities, gap in HSE06 and competing phases, with our own scripts for the search, the relaxations and the size correction", "known_error": "As it's run here, against 33 measured levels of 4d and 5d metals on a site (21 in Si or Ge), this method was 0.18 eV off on average, or 14% of the gap (35% at worst), and mostly too high, where guessing mid-gap is 26% off. Any that it didn't find in the gap (5) count as at its edge. That passed our mark. The tests of the method as it's run here weren't blind: the calculation, and our rules for which values count, were refined after results on those cases had been seen, though nothing was fitted to them. Formation energies were checked only for 8 interstitial 3d metals in Si, and were 0.43 eV (16%) from measured ones on average, and mostly too low.", "formation_energies": "They are VASP's, all raised by 0.03 eV, which is our DFT code's difference from it on single points at a charge of +1, each with its own elements. That is because VASP's PAW files here are lighter."}, "values": {"host_band_gap_in_HSE06_eV": 1.04, "stable_charges": [2, 1, 0, -1], "transition_levels": [{"charges": "+2/+1", "above_valence_band_eV": 0.23, "below_conduction_band_eV": 0.81}, {"charges": "+1/0", "above_valence_band_eV": 0.54, "below_conduction_band_eV": 0.5}, {"charges": "0/-1", "above_valence_band_eV": 0.81, "below_conduction_band_eV": 0.23}], "formation_energy_with_fermi_level_at_valence_band_top_eV": {"+2": 1.98, "+1": 2.21, "0": 2.74, "-1": 3.55, "-2": 4.99}, "formation_energy_with_fermi_level_in_mid_gap_eV": 2.72, "growth_for_these_energies": {"favours_the_defect": "most", "chemical_potentials_from_elements_at_0_K_eV": {"Rh": -1.31, "Al": -0.99}, "in_equilibrium_with": ["the phases into which the crystal would decompose, in its place", "solid RhAs₃ from the Materials Project", "solid AlAs from the Materials Project", "solid RhAl from the Materials Project"]}, "unpaired_electrons": {"+2": 0, "+1": 1, "0": null, "-1": null}, "capture_of_a_carrier": {"check_of_the_relaxation_energy": {"method": "r²SCAN+rVV10 in VASP, on its own structures, corrected for each cell's size", "in_the_first_supercell_at_one_k_point_eV": 0.11, "in_96_atoms_with_four_k_points_eV": 0.09}, "charge_before": 0, "captures": "hole", "zero_phonon_line_eV": 0.54, "relaxation_energy_eV": 0.11, "mean_phonon_energy_meV": 19, "huang_rhys_factor": 6.1, "classical_barrier_to_nonradiative_capture_eV": 0.39, "emission_peak_if_radiative_eV": 0.42, "emission_width_at_300_K_eV": 0.19}}, "bader_charges": {"method": "Bader's partition of r²SCAN+rVV10's density in our DFT code, on VASP's structures and spins, in units of e. They are usually much smaller than formal charges.", "by_the_cell's_charge": {"+2": {"guest": -0.04, "atom_that_it_replaces": 2.08, "nearest_neighbours": [{"element": "As", "count": 4, "mean_charge": -0.48, "in_the_perfect_crystal": -1.15}]}, "+1": {"guest": -0.03, "atom_that_it_replaces": 2.08, "nearest_neighbours": [{"element": "As", "count": 4, "mean_charge": -0.54, "in_the_perfect_crystal": -1.15}]}, "0": {"guest": -0.01, "atom_that_it_replaces": 2.08, "nearest_neighbours": [{"element": "As", "count": 4, "mean_charge": -0.6, "in_the_perfect_crystal": -1.15}]}, "−1": {"guest": 0.01, "atom_that_it_replaces": 2.08, "nearest_neighbours": [{"element": "As", "count": 4, "mean_charge": -0.66, "in_the_perfect_crystal": -1.15}]}}}, "second_code": {"method": "Our DFT code repeated the stable states in r²SCAN+rVV10 as single points on VASP's structures and spins, with its own PAW files and its own energies of the elements. It then searched each for a lower electronic state, with the spin free and the atoms held. The structures, the band edges, any change in a larger supercell and any hydrogen-like estimate are taken from the first calculation, so those aren't checked.", "levels_above_valence_band": {"(+2/+1)": {"VASP_eV": 0.23, "dft_eV": 0.23, "difference_as_percent_of_the_gap": 0.0}, "(+1/0)": {"VASP_eV": 0.54, "dft_eV": 0.53, "difference_as_percent_of_the_gap": -0.3}, "(0/−1)": {"VASP_eV": 0.81, "dft_eV": 0.8, "difference_as_percent_of_the_gap": -0.8}}, "formation_energy_from_the_elements_in_mid_gap": {"VASP_eV": 2.38, "dft_eV": 2.4, "difference_as_percent": 1.2}, "search_by_charge": {"+2": "It found no state more than 0.05 eV lower.", "+1": "It found no state more than 0.05 eV lower.", "0": "It found no state more than 0.05 eV lower.", "−1": "It found no state more than 0.05 eV lower."}}, "g0w0": {"method": "Our DFT code ran G₀W₀ from r²SCAN, without spin–orbit coupling, on the host's own cell, with a k-mesh of 3×3×3, and on the defect's closed shells, with the supercell's 48 sites and one k-point. A closed shell's quasiparticle gives the level with the atoms held, and our own code corrects that for the cell's size, taking its charge as a point. VASP's energy of the relaxation that follows is added where an electron leaves, and subtracted where one arrives. A level that takes several electrons at once is the mean of its steps. These levels weren't converged in the cell's size or checked against measurements, and a d or f level can depend strongly on the functional from which G₀W₀ starts.", "host's_gap_eV": 1.07, "levels": {"(+2/+1)": {"r²SCAN+rVV10's_level_as_percent_of_HSE06's_gap": 22, "G₀W₀'s_level_above_its_valence_band_eV": 0.26, "as_percent_of_its_gap": 24, "steps": [{"from_charge": 2, "to_charge": 1, "G₀W₀'s_level_with_the_atoms_held_eV": 0.23, "r²SCAN+rVV10's_relaxation_energy_eV": 0.13, "change_in_a_larger_supercell_eV": 0.15}]}}}}, "HSE06": {"method": {"name": "HSE06 supercell at one k-point, with the atoms relaxed from where r²SCAN+rVV10 left them after a search in PBEsol, and corrected for its size, with r²SCAN+rVV10's changes of energy in a larger supercell of 96 atoms at four k-points", "program": "Our DFT code, after the semilocal runs in VASP 6.6.1, with our own scripts for the search, the relaxations and the size correction", "known_error": "As it's run here, against 33 measured levels of 4d and 5d metals on a site (21 in Si or Ge), this method was 0.12 eV off on average, or 10% of the gap (32% at worst), and mostly too high, where guessing mid-gap is 26% off. Any that it didn't find in the gap (6) count as at its edge. That passed our mark. The tests of the method as it's run here weren't blind: the calculation, and our rules for which values count, were refined after results on those cases had been seen, though nothing was fitted to them."}, "values": {"host_band_gap_eV": 1.04, "stable_charges": [2, 1, 0, -1], "transition_levels": [{"charges": "+2/+1", "above_valence_band_eV": 0.12, "below_conduction_band_eV": 0.92}, {"charges": "+1/0", "above_valence_band_eV": 0.44, "below_conduction_band_eV": 0.6}, {"charges": "0/-1", "above_valence_band_eV": 0.71, "below_conduction_band_eV": 0.33}]}}, "DD-RSH-CAM": {"method": {"name": "DD-RSH-CAM supercell at one k-point, with the atoms relaxed from where r²SCAN+rVV10 left them after a search in PBEsol, and corrected for its size, with r²SCAN+rVV10's changes of energy in a larger supercell of 96 atoms at four k-points", "program": "Our DFT code, after the semilocal runs in VASP 6.6.1, with our own scripts for the search, the relaxations and the size correction", "known_error": "As it's run here, against 31 measured levels of 4d and 5d metals on a site (21 in Si or Ge), this method was 0.17 eV off on average, or 13% of the gap (32% at worst), and mostly too high, where guessing mid-gap is 25% off. Any that it didn't find in the gap (6) count as at its edge. That passed our mark. It gave no value for 2 more. The tests of the method as it's run here weren't blind: the calculation, and our rules for which values count, were refined after results on those cases had been seen, though nothing was fitted to them."}, "values": {"host_band_gap_eV": 1.15, "stable_charges": [2, 1, 0, -1], "transition_levels": [{"charges": "+2/+1", "above_valence_band_eV": 0.12, "below_conduction_band_eV": 1.03}, {"charges": "+1/0", "above_valence_band_eV": 0.39, "below_conduction_band_eV": 0.76}, {"charges": "0/-1", "above_valence_band_eV": 0.59, "below_conduction_band_eV": 0.57}]}}}, "formation_energy_from_the_elements_in_mid_gap": {"about": "The guest comes from its element at 0 K, and any atom that it replaces returns to its own, so no compound limits their chemical potentials. The Fermi level is in the middle of HSE06's gap, and each method has its own lowest charge there. The elements have r²SCAN's structures and magnetic orders in each method, but for weak moments and moves worth under 0.05 eV, and any change that r²SCAN found in a larger supercell is added in each. Unless it's noted otherwise, the r²SCAN and rev-vdW-DF2 values are VASP's, shifted by our DFT code's difference from it on single points in r²SCAN. The HSE06 value comes from the same code and supercells as its levels, with no dispersion forces. The rev-vdW-DF2 value comes from single points in VASP on r²SCAN's structures and spins, at each charge within 0.5 eV of the lowest in r²SCAN. HSE06's and rev-vdW-DF2's formation energies haven't been checked against measurements. The charge in mid-gap is +1 in r²SCAN+rVV10, 0 in HSE06, +1 in rev-vdW-DF2. HSE06's value rests on elemental Rh, and a hybrid is poorly suited to a metal with partly filled d bands.", "r²SCAN+rVV10": {"program": "VASP, shifted towards our DFT code", "charge": 1, "energy_eV": 2.4}, "HSE06": {"program": "our DFT code", "charge": 0, "energy_eV": 2.1, "by_charge_with_fermi_level_at_valence_band_top_eV": {"+2": 1.54, "+1": 1.66, "0": 2.1, "−1": 2.81}}, "rev-vdW-DF2": {"program": "VASP, shifted towards our DFT code", "charge": 1, "energy_eV": 2.14}, "agreement": {"on_the_sign": "they agree", "spread_eV": 0.3, "spread_as_percent_of_the_mean_size": 14}}, "explaining_quantities": {"about": "These are for the first supercell, and the charges that came out stable, except those whose energy is only an estimate. Each functional relaxes from the last one's structure, and stops once it's predicted to gain under 8 meV more (16 in r²SCAN, after its first step), so distances may be a few hundredths of an Å off its own minimum, or still the last one's. One k-point can split bonds that should be equal, by as much as 6% for a soft centre in a narrow gap, and so a splitting of that size doesn't show a real distortion. A guest's move off its site may be false too. Orbitals are Kohn–Sham ones at the supercell's one k-point, which misses the band edges, and count from that functional's own valence-band top with no correction for the cell's charge, so they aren't transition levels. The nearest atoms needn't all be bonded.", "host_band_edges_on_r²SCAN+rVV10's_structure_with_the_mean_potentials_aligned": {"r²SCAN+rVV10": {"valence_band_top_eV": 0.0, "conduction_band_bottom_eV": 0.74}, "HSE06": {"valence_band_top_eV": -0.17, "conduction_band_bottom_eV": 0.87}}, "host_static_permittivity_in_r²SCAN_principal_values": [13.6, 13.6, 13.6], "r²SCAN+rVV10": {"moments_and_shares": "within VASP's atomic spheres", "nearest_atoms_of_the_replaced_atom_Å": {"As": [2.48, 2.48, 2.48, 2.48]}, "by_charge": {"+2": {"nearest_atoms_Å": {"As": [2.37, 2.37, 2.37, 2.38]}, "guest_off_its_site_Å": 0.01, "largest_move_of_a_host_atom_Å": 0.11, "the_cell's_moment_μB": 0, "highest_filled_orbital": {"eV": -0.5, "percent_on_the_guest": 9}, "lowest_empty_orbital": {"eV": 0.28, "percent_on_the_guest": 39}}, "+1": {"nearest_atoms_Å": {"As": [2.38, 2.38, 2.39, 2.39]}, "guest_off_its_site_Å": 0.09, "largest_move_of_a_host_atom_Å": 0.15, "the_cell's_moment_μB": 1, "moment_on_the_guest_μB": 0.39, "highest_filled_orbital": {"eV": 0.1, "percent_on_the_guest": 36}, "lowest_empty_orbital": {"eV": 0.46, "percent_on_the_guest": 42}}, "0": {"is_settled": false, "nearest_atoms_Å": {"As": [2.4, 2.4, 2.41, 2.41]}, "guest_off_its_site_Å": 0.01, "largest_move_of_a_host_atom_Å": 0.13, "the_cell's_moment_μB": 2, "moment_on_the_guest_μB": 0.87, "highest_filled_orbital": {"eV": 0.26, "percent_on_the_guest": 38}, "lowest_empty_orbital": {"eV": 0.62, "percent_on_the_guest": 42}}, "-1": {"is_settled": false, "nearest_atoms_Å": {"As": [2.43, 2.43, 2.43, 2.43]}, "guest_off_its_site_Å": 0.01, "largest_move_of_a_host_atom_Å": 0.06, "the_cell's_moment_μB": 3, "moment_on_the_guest_μB": 1.39, "highest_filled_orbital": {"eV": 0.4, "percent_on_the_guest": 40}, "lowest_empty_orbital": {"eV": 1.08, "percent_on_the_guest": 55}}}}, "HSE06": {"moments_and_shares": "Hirshfeld's and Voronoi's, in our DFT code", "nearest_atoms_of_the_replaced_atom_Å": {"As": [2.48, 2.48, 2.48, 2.48]}, "by_charge": {"+2": {"no_atom_moved_in_this_functional": true, "nearest_atoms_Å": {"As": [2.37, 2.37, 2.37, 2.38]}, "guest_off_its_site_Å": 0.01, "largest_move_of_a_host_atom_Å": 0.11, "the_cell's_moment_μB": 0, "highest_filled_orbital": {"eV": -0.57, "percent_on_the_guest": 2}, "lowest_empty_orbital": {"eV": 0.57, "percent_on_the_guest": 26}}, "+1": {"no_atom_moved_in_this_functional": true, "nearest_atoms_Å": {"As": [2.38, 2.38, 2.39, 2.39]}, "guest_off_its_site_Å": 0.09, "largest_move_of_a_host_atom_Å": 0.15, "the_cell's_moment_μB": 1, "moment_on_the_guest_μB": 0.42, "highest_filled_orbital": {"eV": -0.04, "percent_on_the_guest": 19}, "lowest_empty_orbital": {"eV": 0.78, "percent_on_the_guest": 29}}, "0": {"nearest_atoms_Å": {"As": [2.41, 2.42, 2.42, 2.42]}, "guest_off_its_site_Å": 0.01, "largest_move_of_a_host_atom_Å": 0.12, "the_cell's_moment_μB": 2, "moment_on_the_guest_μB": 0.98, "highest_filled_orbital": {"eV": 0.11, "percent_on_the_guest": 20}, "lowest_empty_orbital": {"eV": 0.95, "percent_on_the_guest": 29}}, "-1": {"nearest_atoms_Å": {"As": [2.45, 2.45, 2.45, 2.45]}, "guest_off_its_site_Å": 0.01, "largest_move_of_a_host_atom_Å": 0.04, "the_cell's_moment_μB": 3, "moment_on_the_guest_μB": 1.58, "highest_filled_orbital": {"eV": 0.22, "percent_on_the_guest": 22}, "lowest_empty_orbital": {"eV": 1.57, "percent_on_the_guest": 40}}}}, "DD-RSH-CAM": {"moments_and_shares": "Hirshfeld's and Voronoi's, in our DFT code", "nearest_atoms_of_the_replaced_atom_Å": {"As": [2.48, 2.48, 2.48, 2.48]}, "by_charge": {"+2": {"nearest_atoms_Å": {"As": [2.35, 2.36, 2.36, 2.36]}, "guest_off_its_site_Å": 0.02, "largest_move_of_a_host_atom_Å": 0.13, "the_cell's_moment_μB": 0, "highest_filled_orbital": {"eV": -0.56, "percent_on_the_guest": 1}, "lowest_empty_orbital": {"eV": 0.69, "percent_on_the_guest": 25}}, "+1": {"no_atom_moved_in_this_functional": true, "nearest_atoms_Å": {"As": [2.38, 2.38, 2.39, 2.39]}, "guest_off_its_site_Å": 0.09, "largest_move_of_a_host_atom_Å": 0.15, "the_cell's_moment_μB": 1, "moment_on_the_guest_μB": 0.54, "highest_filled_orbital": {"eV": -0.09, "percent_on_the_guest": 15}, "lowest_empty_orbital": {"eV": 0.82, "percent_on_the_guest": 26}}, "0": {"nearest_atoms_Å": {"As": [2.42, 2.42, 2.42, 2.42]}, "guest_off_its_site_Å": 0.01, "largest_move_of_a_host_atom_Å": 0.13, "the_cell's_moment_μB": 2, "moment_on_the_guest_μB": 1.18, "highest_filled_orbital": {"eV": 0.01, "percent_on_the_guest": 15}, "lowest_empty_orbital": {"eV": 0.91, "percent_on_the_guest": 25}}, "-1": {"nearest_atoms_Å": {"As": [2.46, 2.46, 2.46, 2.46]}, "guest_off_its_site_Å": 0.01, "largest_move_of_a_host_atom_Å": 0.04, "the_cell's_moment_μB": 3, "moment_on_the_guest_μB": 1.77, "highest_filled_orbital": {"eV": 0.08, "percent_on_the_guest": 16}, "lowest_empty_orbital": {"eV": 1.79, "percent_on_the_guest": 40}}}}}, "structure": {"host": {"relaxed_in": "r²SCAN+rVV10", "relaxed_by": "our DFT code", "cell": {"a": 5.973}, "sites": [["In", "3c", 0, 0.5, 0.5], ["Al", "1a", 0, 0, 0], ["As", "4e", 0.2392, 0.2392, 0.2392]], "starting_structure": "an ordered model of a disordered alloy, made by putting other elements into a structure from the Materials Project or the Crystallography Open Database and relaxing it with the learned potential PET-OMat"}, "defect_in_r²SCAN+rVV10": {"supercell_vectors_Å": [[-5.973, -5.973, 5.973], [-5.973, 5.973, 5.973], [-5.973, 0.0, -11.945]], "the_16_nearest_atoms_from_the_guest_by_charge_Å": {"+2": [["As", 1.38, 1.36, 1.36], ["As", -1.36, 1.36, -1.38], ["As", 1.38, -1.35, -1.38], ["As", -1.38, -1.37, 1.37], ["In", 0.07, -2.98, 2.97], ["In", -2.97, -2.98, -0.06], ["In", 2.99, -2.98, 0.03], ["In", -0.02, 2.99, 2.98], ["In", -0.05, -2.98, -3.0], ["In", -2.98, 0.04, 3.0], ["In", -2.99, 2.99, 0.02], ["In", 3.02, -0.05, 2.98], ["In", 0.04, 3.0, -3.0], ["In", -2.99, -0.04, -3.01], ["In", 3.01, 2.99, -0.05], ["In", 3.0, 0.04, -3.02]], "+1": [["As", 1.38, 1.42, 1.33], ["As", -1.38, 1.42, -1.33], ["As", 1.47, -1.25, -1.42], ["As", -1.47, -1.24, 1.43], ["In", 0.03, -2.85, 2.95], ["In", -0.02, -2.85, -2.96], ["In", -3.0, -2.88, -0.01], ["In", 3.01, -2.88, 0.01], ["In", -2.99, 0.05, -2.97], ["In", 3.01, 0.05, 2.97], ["In", -0.01, 3.03, 2.95], ["In", 0.02, 3.03, -2.95], ["In", -2.99, 3.05, 0.03], ["In", 3.0, 3.05, -0.03], ["In", -3.04, 0.1, 3.04], ["In", 3.05, 0.1, -3.04]], "0, not settled": [["As", 1.43, -1.3, -1.43], ["As", -1.43, -1.3, 1.43], ["As", 1.43, 1.31, 1.42], ["As", -1.42, 1.32, -1.43], ["In", -2.96, -2.91, 0.0], ["In", 0.01, -2.92, 2.96], ["In", 2.97, -2.91, -0.01], ["In", 0.0, -2.92, -2.97], ["In", 0.02, 2.94, 2.96], ["In", -2.97, 2.93, -0.01], ["In", 2.97, 2.93, -0.01], ["In", -0.01, 2.93, -2.97], ["In", -3.03, 0.0, -3.04], ["In", 3.04, 0.0, 3.03], ["In", -3.04, 0.0, 3.03], ["In", 3.05, -0.01, -3.04]], "-1, not settled": [["As", 1.4, -1.4, -1.4], ["As", 1.4, 1.41, 1.4], ["As", -1.39, 1.41, -1.41], ["As", -1.4, -1.41, 1.4], ["In", -2.97, -0.03, 2.97], ["In", 2.98, 0.03, 2.97], ["In", -2.96, 0.03, -2.98], ["In", -2.96, 2.98, -0.03], ["In", 0.03, 2.99, 2.96], ["In", -0.03, -2.98, 2.98], ["In", 2.98, -0.03, -2.98], ["In", -2.97, -2.98, 0.03], ["In", 2.98, 2.99, 0.02], ["In", 2.98, -2.98, -0.04], ["In", 0.04, -2.98, -2.98], ["In", -0.02, 2.99, -2.98]]}}}, "notes": {"on all the methods": ["Charges from +2 to −4 were calculated, in a supercell of 48 atoms whose images lie 10.3 Å apart. There, at one mean-value k-point, away from Γ, VASP relaxed 49 defect structures with PBEsol, and then, with r²SCAN+rVV10, the best at each charge that the defect held. A relaxation stops, often at its first step in the second functional, once it is predicted to gain under 4 meV more in the first or 8 meV in the second (16 after its first step), and that gain is counted. One that runs out of steps may have up to 50 meV left. The size correction (after Kumagai and Oba) uses a static permittivity of 13.6. Of the structures in PBEsol, 20 began from random distortions, at charges of +2, +1, 0, −1 and −2. Where PBEsol left other forms near the best there, the lowest few were relaxed in r²SCAN+rVV10 too. That stage found no clearly lower state that is counted.", "An electron that might trap itself beside it wasn't sought.", "Only the nearest neighbours are listed, so longer bonds may be left out.", "Every value leaves out spin–orbit coupling, which in r²SCAN+rVV10 narrows the host's gap by 0.10 eV (14%).", "The host was relaxed with its symmetry kept. On a coarser k-mesh that both codes took, VASP's gap with the supercell's PAW files differs from our DFT code's in HSE06 by −0.013 eV (−1.3%), and in DD-RSH-CAM by −0.074 eV (−6.4%). The conduction-band bottom is set by our DFT code's gap, so depths below it from VASP's cells would change by as much against VASP's own.", "DD-RSH-CAM's share of exact exchange comes from the electronic permittivity in r²SCAN, and wasn't made self-consistent. Fitted to the screening in the random-phase approximation on r²SCAN's bands, its inverse range is 1.17 Å⁻¹.", "The search can still miss a lower structure. In 91 settled defects of a random sample, twelve further random starting structures at each charge that they held lowered the least energy at some Fermi level by over 0.1 eV in 11, in r²SCAN's first supercell. The median of those falls was 0.4 eV (17% of the gap), and the largest 1.9 eV. Counting unstable charges too, 27 of 424 states fell by over 0.1 eV. This record's values include no such further random structures.", "To scale any error here, 0.1 eV is 9.6% of this crystal's gap in HSE06. The tests and other runs of ours that the methods' notes cite mostly used earlier builds of the programs."], "on r²SCAN+rVV10": ["Aligned by the mean electrostatic potential, HSE06's valence-band top lies 0.17 eV below r²SCAN+rVV10's, and its conduction-band bottom 0.13 eV above r²SCAN+rVV10's, whose gap is 0.74 eV with the supercell's settings. Unless it is said below, a deep level stays put while those edges move, so its depth changes by that edge's shift.", "With r²SCAN+rVV10, VASP also relaxed the states that are stable or nearly so in a larger supercell, of 96 atoms whose images lie 14.6 Å apart, and corrected them likewise. That changed their energies by −0.41 eV at +2, −0.25 eV at +1, −0.14 eV at 0 and −0.09 eV at −1. In that cell they and the perfect crystal were last relaxed with four k-points in place of one, which by itself changed their energies by up to 0.04 eV. The results include those changes, while the structures and the relaxation that follows a capture are the first cell's. Any other charge takes the change of the nearest one that was repeated. Counting from the valence-band top, the first cell alone gave (+2/+1) at 0.07 eV; (+1/0) at 0.43 eV; (0/−1) at 0.75 eV. A still larger cell might move (+2/+1), (+1/0) and the formation energy by up to as much again, either way.", "At a charge of 0, with two unpaired electrons and 62% of the atoms' spin on one Rh, it has 4 As at 2.41 Å, where Al had 4 As at 2.47 Å. At a charge of −1, with three unpaired electrons and 65% of the atoms' spin on one Rh, it has 4 As at 2.43 Å, where Al had 4 As at 2.47 Å. At a charge of +1, with one unpaired electron and 57% of the atoms' spin on one Rh, it has 4 As at 2.39 Å, where Al had 4 As at 2.47 Å. At a charge of +2, it has 4 As at 2.37 Å, where Al had 4 As at 2.47 Å.", "These energies put the crystal 8 meV per atom above its competing phases of other formulas, which is within the functional's error, so it is taken as level with them, which narrows the chemical potentials' range or fixes them.", "At a charge of 0 the defect can capture a hole from the valence-band top, which frees 0.54 eV. The atoms then move, by 2.8 amu^½ Å in mass-weighted distance, and give 0.11 eV to phonons, so the emission peaks at 0.42 eV. By the forces that set off that motion, the phonons' mean energy is 19 meV, and so the Huang–Rhys factor is 6.1. That makes the band 0.11 eV wide at half its height in the cold, and 0.19 eV at 300 K. The two states' parabolas cross 0.39 eV up, which is the classical barrier to capture without light. Any error in HSE06's gap passes into these energies. Stiff modes rule the phonons' mean energy, so the Huang–Rhys factor is a lower bound. This isn't the light of a transition within Rh's own d or f shells, which wasn't calculated. In our tests of an earlier version of this method in GaN, emission peaks were 0.15 to 0.9 eV too low, or 4 to 26% of its gap.", "Where Rh has a partly filled d or f shell, its levels are less sure, since r²SCAN misplaces such a shell. The spin isn't settled, since in the first supercell, with no unpaired electrons the charge of 0 lies only about 0.04 eV higher than with two; and with one unpaired electron the charge of −1 lies only about 0.13 eV higher than with three. That near the valence-band top, and at so high a charge, (+2/+1) may not lie in the gap at all, given the error of the correction for the cell's size.", "With the Fermi level at the valence-band top, the formation energy is 6.91 eV at a charge of −3 and 9.09 eV at −4. By these runs those charges are never stable, and in a larger cell the defect may not keep them.", "The chemical potentials rest on energies at 0 K in r²SCAN+rVV10, by our DFT code, of the elements, the host and any competing phases, each relaxed within its symmetry and searched for lower magnetic states in small cells. Those phases were picked from lists of known and predicted crystals by earlier calculations and learned potentials' estimates, so one may have been missed. Unmeasured cells that seem to be only the host with a little of the guest weren't counted."], "on HSE06": ["Our DFT code then relaxed the perfect cell and ten of the defect's structures in HSE06, on the same lattice but without dispersion forces. The perfect cell's atoms hardly moved. The valence-band top and the gap of 1.04 eV are HSE06's by our DFT code for the crystal's own cell, whose atoms were relaxed likewise, but on a k-mesh and with its symmetry kept. That hardly changed the gap.", "At each structure's end our DFT code searched for a lower electronic state, with the net spin free. The atoms were held in that search, so it can miss a state that is lower only once they have moved. For the states that count it found none more than 0.03 eV lower.", "With r²SCAN+rVV10, VASP also relaxed the states that are stable or nearly so in a larger supercell, of 96 atoms whose images lie 14.6 Å apart, and corrected them likewise. That changed their energies by −0.41 eV at +2, −0.25 eV at +1, −0.14 eV at 0 and −0.09 eV at −1. In that cell they and the perfect crystal were last relaxed with four k-points in place of one, which by itself changed their energies by up to 0.04 eV. HSE06 wasn't run in that cell, and its energies at those charges are given the same changes. A still larger cell might move a level by up to as much again, either way. Any other charge takes the change of the nearest one that was repeated.", "As the Fermi level rises through the gap, the defect's charge goes from +2 to +1, then 0, then −1. (+2/+1) lies 0.12 eV above the valence-band top and 0.92 eV below the conduction-band bottom. (+1/0) lies 0.44 eV above the valence-band top and 0.60 eV below the conduction-band bottom. (0/−1) lies 0.71 eV above the valence-band top and 0.33 eV below the conduction-band bottom.", "Counting from the valence-band top, the study from r²SCAN+rVV10's energies, in the same gap, has (+2/+1) at 0.22 eV; (+1/0) at 0.54 eV; (0/−1) at 0.81 eV.", "At a charge of 0, with two unpaired electrons and 49% of the atoms' spin on one Rh, it has 4 As at 2.42 Å, where Al had 4 As at 2.47 Å. At a charge of +1, with one unpaired electron and 42% of the atoms' spin on one Rh, it has 4 As at 2.39 Å, where Al had 4 As at 2.47 Å. At a charge of −1, with three unpaired electrons and 53% of the atoms' spin on one Rh, it has 4 As at 2.45 Å, where Al had 4 As at 2.47 Å. At a charge of +2, it has 4 As at 2.37 Å, where Al had 4 As at 2.47 Å.", "The defect's own relaxation in HSE06 gained 0.00 eV at +2, 0.00 eV at +1, 0.01 eV at 0, 0.02 eV at −1, 0.02 eV at −2, 0.01 eV at −3 and 0.00 eV at −4.", "At a charge of +1 the defect can capture an electron from the conduction-band bottom, which frees 0.60 eV. The atoms then move, by 2.8 amu^½ Å in mass-weighted distance, and give 0.15 eV to phonons, so the emission peaks at 0.45 eV. Of that relaxation, 0.03 eV is the correction for the cell's size, mostly for the ions' polarisation beyond it. The motion and its forces are only those within the cell. By the forces that set off that motion, the phonons' mean energy is 21 meV, and so the Huang–Rhys factor is 7.0. That makes the band 0.13 eV wide at half its height in the cold, and 0.21 eV at 300 K. The two states' parabolas cross 0.35 eV up, which is the classical barrier to capture without light. Any error in HSE06's gap passes into these energies. Stiff modes rule the phonons' mean energy, so the Huang–Rhys factor is a lower bound. This isn't the light of a transition within Rh's own d or f shells, which wasn't calculated. This hybrid's light, as it's calculated here, wasn't checked against measurement.", "Where Rh has a partly filled d or f shell, its levels are less sure, since its starting structures and spins come from semilocal functionals, and a hybrid too can misplace such a shell. That near the valence-band top, and at so high a charge, (+2/+1) may not lie in the gap at all, given the error of the correction for the cell's size."], "on DD-RSH-CAM": ["Our DFT code then relaxed the perfect cell and ten of the defect's structures in DD-RSH-CAM, on the same lattice but without dispersion forces. The perfect cell's atoms hardly moved. The valence-band top and the gap of 1.15 eV are DD-RSH-CAM's by our DFT code for the crystal's own cell, whose atoms were relaxed likewise, but on a k-mesh and with its symmetry kept. That hardly changed the gap. DD-RSH-CAM's share of exact exchange falls from 100% at short range to 9% at long range, which is the inverse of the crystal's electronic permittivity, and is half way between at 0.4 Å.", "At each structure's end our DFT code searched for a lower electronic state, with the net spin free. The atoms were held in that search, so it can miss a state that is lower only once they have moved. For the states that count it found none more than 0.03 eV lower.", "With r²SCAN+rVV10, VASP also relaxed the states that are stable or nearly so in a larger supercell, of 96 atoms whose images lie 14.6 Å apart, and corrected them likewise. That changed their energies by −0.41 eV at +2, −0.25 eV at +1, −0.14 eV at 0 and −0.09 eV at −1. In that cell they and the perfect crystal were last relaxed with four k-points in place of one, which by itself changed their energies by up to 0.04 eV. DD-RSH-CAM wasn't run in that cell, and its energies at those charges are given the same changes. A still larger cell might move a level by up to as much again, either way. Any other charge takes the change of the nearest one that was repeated.", "As the Fermi level rises through the gap, the defect's charge goes from +2 to +1, then 0, then −1. (+2/+1) lies 0.12 eV above the valence-band top and 1.03 eV below the conduction-band bottom. (+1/0) lies 0.39 eV above the valence-band top and 0.76 eV below the conduction-band bottom. (0/−1) lies 0.59 eV above the valence-band top and 0.57 eV below the conduction-band bottom.", "Counting from the valence-band top, the study from r²SCAN+rVV10's energies, in HSE06's gap of 1.0 eV, has (+2/+1) at 0.22 eV; (+1/0) at 0.54 eV; (0/−1) at 0.81 eV. That puts (+2/+1) 0.81 eV, (+1/0) 0.50 eV and (0/−1) 0.23 eV below HSE06's conduction-band bottom.", "At a charge of 0, with two unpaired electrons and 59% of the atoms' spin on one Rh, it has 4 As at 2.42 Å, where Al had 4 As at 2.47 Å. At a charge of +1, with one unpaired electron and 53% of the atoms' spin on one Rh, it has 4 As at 2.39 Å, where Al had 4 As at 2.47 Å. At a charge of −1, with three unpaired electrons and 59% of the atoms' spin on one Rh, it has 4 As at 2.46 Å, where Al had 4 As at 2.47 Å. At a charge of +2, it has 4 As at 2.36 Å, where Al had 4 As at 2.47 Å.", "The defect's own relaxation in DD-RSH-CAM gained 0.01 eV at +2, 0.00 eV at +1, 0.01 eV at 0, 0.04 eV at −1, 0.04 eV at −2, 0.01 eV at −3 and 0.01 eV at −4.", "At a charge of −1 the defect can capture a hole from the valence-band top, which frees 0.59 eV. The atoms then move, by 4.0 amu^½ Å in mass-weighted distance, and give 0.18 eV to phonons. Of that relaxation, 0.03 eV is the correction for the cell's size, mostly for the ions' polarisation beyond it. The motion and its forces are only those within the cell. By the forces that set off that motion, the phonons' mean energy is 18 meV. Any error in DD-RSH-CAM's gap passes into these energies. This isn't the light of a transition within Rh's own d or f shells, which wasn't calculated. This hybrid's light, as it's calculated here, wasn't checked against measurement. In r²SCAN+rVV10 a larger supercell with four k-points makes the relaxation energy 50% lower. With those four the defect's level is a partly filled band, which can hide a real Jahn–Teller distortion, so that cell's value may itself be too low. Neither cell's value is known to be right. This capture's own is the first cell's, so it and the distance, Huang–Rhys factor, barrier and emission that go with it can't be trusted. The zero-phonon line doesn't depend on it.", "Where Rh has a partly filled d or f shell, its levels are less sure, since its starting structures and spins come from semilocal functionals, and a hybrid too can misplace such a shell. That near the valence-band top, and at so high a charge, (+2/+1) may not lie in the gap at all, given the error of the correction for the cell's size.", "The charge 0 is stable by only 0.10 eV, which is within this method's error, so it may not be stable at all."]}, "run_times": ["HSE06 single point, with a search for lower states, in our DFT code, 2 runs (48 atoms): 199 to 1,158 s each on 8 vCPUs (AMD EPYC, Intel Xeon).", "HSE06 relaxation, with a search for lower states, in our DFT code, 11 runs (48 atoms): 180 to 2,408 s each on 8 vCPUs (AMD EPYC, Intel Xeon).", "HSE06 band edges of the host in our DFT code, 2 runs (8 atoms): 14 to 26 s each on 16 vCPUs (AMD EPYC, Intel Xeon).", "HSE06 relaxation of the host's own cell in our DFT code (8 atoms): 22 s on 8 vCPUs (Intel Xeon).", "DD-RSH-CAM single point, with a search for lower states, in our DFT code, 2 runs (48 atoms): 219 to 1,499 s each on 8 vCPUs (AMD EPYC, Intel Xeon).", "DD-RSH-CAM relaxation, with a search for lower states, in our DFT code, 12 runs (48 atoms): 167 to 2,277 s each on 8 vCPUs (AMD EPYC, Intel Xeon).", "DD-RSH-CAM band edges of the host in our DFT code, 2 runs (8 atoms): 13 to 25 s each on 16 vCPUs (AMD EPYC, Intel Xeon).", "DD-RSH-CAM relaxation of the host's own cell in our DFT code (8 atoms): 57 s on 8 vCPUs (Intel Xeon).", "HSE06 single point of a reference in our DFT code, 2 runs (1 atoms): 7 to 16 s each on 8 vCPUs (AMD EPYC).", "r²SCAN+rVV10 single point, with a search for lower states, in our DFT code, 5 runs (48 atoms): 83 to 315 s each on 8 vCPUs (Intel Xeon).", "r²SCAN+rVV10 single point of a reference in our DFT code, 2 runs (1 atoms): 2 to 3 s each on 8 vCPUs (AMD EPYC).", "G₀W₀ of the host in our DFT code (8 atoms): 19 s on 16 vCPUs (Intel Xeon).", "G₀W₀ of a doped supercell in our DFT code (48 atoms): 162 s on 16 vCPUs (Intel Xeon)."]}